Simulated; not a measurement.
{"formula": "BaAuSb", "space_group": "P-6m2", "property": "Bader charges", "method": {"name": "r²SCAN+rVV10, with Bader's analysis of the density", "program": "our DFT code", "known_error": "In our tests on over 100 crystals, our DFT code's and VASP's mean charges of an element differed by 0.01 e in the median, and by about 0.3 e at most, in perchlorates, where our DFT code's match a calculation with all the electrons."}, "notes": ["A Bader charge is not an oxidation state: in a salt it's usually smaller, and in an alloy it also counts how the atoms share the space.", "Our own script averages the atoms' charges, and gives any maximum of the density on a bond between two like atoms of a non-metal or metalloid to those atoms.", "Electrons between the atoms, as in an electride, count as an atom's unless the density has a maximum there.", "The values leave out spin–orbit coupling."], "values": {"mean_charges_e": {"Ba": 1.36, "Au": -0.84, "Sb": -0.52}, "mean_basin_volumes_Å3": {"Ba": 27.8, "Au": 30.9, "Sb": 33.6}}, "structure": {"cell": {"a": 4.741, "c": 4.744}, "sites": [["Ba", "1a", 0, 0, 0], ["Au", "1d", "1/3", "2/3", 0.5], ["Sb", "1f", "2/3", "1/3", 0.5]], "relaxed_in": "r²SCAN+rVV10", "starting_structure": "a calculated one from the Alexandria database"}, "ground_state": {"method": "r²SCAN+rVV10", "program": "our DFT code", "energy_above_hull_meV_per_atom": 19, "magnetic_order": "none"}, "notes_on_the_results": {"notes": ["The remaining notes are on the crystal's structure and ground state.", "The crystal lies 19 meV per atom above another structure of this formula, a measured one (COD 2200818) in space group P6_3/mmc."]}, "run_times": {"this_property": ["Our DFT code, r²SCAN+rVV10 single point with Bader charges (3 atoms, 14×14×14 k-mesh): 25 s on 4 vCPUs (Intel Xeon)."]}}